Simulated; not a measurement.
{"formula": "Sb4As2Se3", "space_group": "C2/m", "property": "surface energy and work function", "of": {"face": "(1 0 -1)", "termination": "half a plane of Se, with Se at 1.18 Å and Sb at 1.38 Å beneath it as cut"}, "method": {"name": "r²SCAN+rVV10 on a slab", "program": "dft", "known_error": "In our r²SCAN tests, work functions were 0.2 eV too low on average and up to 0.7 (37 faces of 16 crystals), and five elements' mean surface energies within 21% of measurement; compounds' are untested."}, "notes": ["The surface stress is rough: in our test on one face of a metal, it went from 0.8 to 1.9 N/m with the mesh and the thickness.", "The cut leaves half of one plane on each side, and a face that ends in a whole plane can have very different values.", "The slab is bare and stoichiometric. A learned potential (PET-OMat) chose its cut and starting positions, from which r²SCAN+rVV10 relaxed it, with its middle held. A reconstruction may have been missed, and no other thickness was tried.", "The values leave out spin–orbit coupling."], "caution": "Some of these results are doubtful; see the notes after them.", "structure": {"cell": {"a": 14.017, "b": 3.977, "c": 10.52, "beta": 121.88}, "sites": [["Sb", "4i", 0.184, 0, 0.32], ["Sb", "4i", 0.3969, 0, 0.1053], ["As", "4i", 0.4042, 0, 0.5988], ["Se", "2a", 0, 0, 0], ["Se", "4i", 0.1896, 0, 0.8053]], "relaxed_in": "r²SCAN+rVV10", "starting_structure": "a calculated one from the Alexandria database", "slab": {"atoms": 54, "thickness_A": 15.3, "surface_cell": {"a": 7.95, "b": 12.3, "gamma": 90.0}}}, "values": {"surface_energy_J_per_m2": 0.22, "work_function_eV": null, "tensile_surface_stress_averaged_over_directions_N_per_m": 0.5, "outer_atoms_move_out_from_slab_middle_A": {"Se": -0.04}}, "ground_state": {"method": "r²SCAN+rVV10", "program": "dft", "energy_above_hull_meV_per_atom": 76, "magnetic_order": "none"}, "notes_on_the_results": {"notes": ["The crystal has next to no gap, but the slab has one of 0.24 eV, and its Fermi level is taken at the middle of that. So its levels are unreliable, and aren't given as values.", "The atoms of so soft a crystal can stay where the learned potential left them, with forces under the limit, so the outer atoms' moves are unsure.", "The cut breaks 6.1 Sb–Se (2.97 to 2.99 Å) bonds per nm², besides 8.2 Sb–Se (3.36 Å) contacts, for the two new faces together.", "The remaining notes are on the crystal's structure and ground state.", "The crystal's relaxation moved far from the starting structure.", "The ground state's bands, in r²SCAN+rVV10, touch or overlap only slightly, and that functional can close a real gap."]}, "run_times": {"this_property": ["The learned potential PET-OMat, first guess at the structure, which DFT may not use (9 atoms): 14 s on 4 vCPUs (AMD EPYC).", "The learned potential PET-OMat, screening and relaxations of candidate slabs, 3 runs (at most 112 atoms): from 28 s (1 face) to 4.8 min (17 faces) on 16 vCPUs, summing to 6.7 min.", "r²SCAN+rVV10 relaxation in a fixed cell, 4 runs (cell with vacuum): from 46 s (36 atoms, 20 k-points, 8 steps) to 2.7 min (54 atoms, 15 k-points, 9 steps) on 16 vCPUs, summing to 6.7 min.", "r²SCAN+rVV10 single point, 6 runs: from 47 s (18 atoms, 112 k-points, cell with vacuum) to 2.1 min (54 atoms, 35 k-points, cell with vacuum) on 16 vCPUs, summing to 7.7 min.", "r²SCAN+rVV10 single point (9 atoms, 896 k-points): 4 s on one H100 GPU.", "r²SCAN+rVV10 single point with band energies, 2 runs (cell with vacuum): 86 s (36 atoms, 42 k-points, bands at 15 k-points) and 2.9 min (54 atoms, 35 k-points, bands at 17 k-points) on 16 vCPUs.", "Together these used 6.8 vCPU-hours and 4 s of an H100.", "These runs were for 4 cuts of its faces together."]}}